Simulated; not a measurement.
{"formula": "C20H22N2O10S2Zn", "space_group": "C2/m", "property": "refractive index and optical absorption", "method": {"name": "r²SCAN+rVV10 by independent particles, moved to HSE06's gap, without excitons, local fields, phonons or spin–orbit coupling", "program": "dft", "known_error": "In our tests on 54 crystals with direct gaps over 1.2 eV, it missed the refractive index measured below the gap by 3% on average, while Abbe numbers were about a quarter too high, and absorption near the edge was often only half the measured."}, "notes": ["Local fields would lower the index and the absorption most for light polarised perpendicular to its chains.", "The onsets share the error of HSE06's gap. In our tests on 150 semiconductors to which it gave 1 to 4 eV, HSE06 missed the measured gap by 0.3 eV on average, and was up to about 1 eV too narrow in ionic ones.", "The remaining notes are on the crystal's structure and ground state.", "The gap in r²SCAN+rVV10 is typically 20 to 30% too narrow, by our tests."], "structure": {"cell": {"a": 14.845, "b": 6.912, "c": 11.263, "beta": 109.03}, "sites": [["N", "4i", -0.0007, 0, 0.1851], ["H", "4i", 0.1476, 0, 0.8677], ["H", "4i", 0.1465, 0, 0.2585], ["H", "4i", 0.1535, 0, 0.6543], ["H", "4i", 0.1535, 0, 0.4778], ["H", "4i", 0.3026, 0, 0.4322], ["H", "4i", 0.3259, 0, 0.6594], ["H", "4i", 0.4871, 0, 0.8135], ["H", "8j", 0.1143, 0.313, 0.9909], ["H", "8j", 0.1666, 0.2093, 0.1161], ["Zn", "2a", 0, 0, 0], ["C", "4i", 0.0001, 0, 0.5656], ["C", "4i", 0.0821, 0, 0.7885], ["C", "4i", 0.0812, 0, 0.2815], ["C", "4i", 0.0846, 0, 0.6668], ["C", "4i", 0.0846, 0, 0.4053], ["C", "4i", 0.3737, 0, 0.4996], ["C", "4i", 0.3866, 0, 0.6258], ["C", "4i", 0.443, 0, 0.3253], ["C", "4i", 0.4528, 0, 0.4555], ["C", "4i", 0.4787, 0, 0.7143], ["O", "4i", 0.3453, 0, 0.0878], ["O", "8j", 0.1035, 0.2263, 0.0533], ["O", "8j", 0.2206, 0.3245, 0.7721], ["S", "4i", 0.3282, 0, 0.2091]], "relaxed_in": "r²SCAN+rVV10", "starting_structure": "a measured one from the Crystallography Open Database"}, "values": {"refractive_index_at_long_wavelengths": 1.78, "electronic_permittivity": 3.17, "refractive_index_at_589_nm": 1.84, "refractive_index_at_589_nm_by_polarisation": {"along b": 1.56, "nearly perpendicular to the bc plane": 1.92, "at 6° from c": 2.01}, "birefringence_at_long_wavelengths": 0.388, "birefringence_at_589_nm": 0.455, "abbe_number": 17, "onset_of_direct_absorption_at_1_per_μm_eV": 3.76, "onset_above_band_gap_eV": 0.13, "onset_of_direct_absorption_at_10_per_μm_eV": 3.96, "direct_absorption_at_589_nm_per_μm": 0, "efficiency_of_an_ideal_solar_cell_0.5_μm_thick_by_direct_absorption_percent": 0.3}, "ground_state": {"method": "r²SCAN+rVV10", "program": "dft", "energy_above_hull_meV_per_atom": 187, "magnetic_order": "none"}, "notes_on_the_results": {"notes": ["Every transition is moved up by 0.70 eV, which makes the least direct gap 3.72 eV, as in HSE06. The band gap in HSE06 is 3.62 eV, and without phonons nothing is absorbed between the two.", "The transition across r²SCAN+rVV10's least direct gap, at Γ, is forbidden or nearly so: its Kane energy 2|p|²/m is under 0.01 eV. The first transition at that point whose mean Kane energy is 1 eV or more lies 0.73 eV higher.", "Some polarisation reaches 1 per μm at 3.73 eV, and at 4.42 eV all of them do, a spread of 0.68 eV. The first polarisation lies along b and the last at 31° from c, 90° apart. In between, the strongest absorption falls back to 0.36 per μm, at 3.87 eV.", "Up to 11 eV, the mean ε₂, smoothed, has 5 peaks, of which the lowest in energy and the most prominent are 1.5 at 4.1 eV, 5.1 at 4.8 eV, 3.4 at 5.2 eV and 2.2 at 6.4 eV.", "The remaining notes are on the crystal's structure and ground state.", "Its volume ends 6% smaller and its cell's b ends 7% shorter than in the measured structure from which it began. The calculation leaves out thermal and zero-point expansion."]}, "run_times": {"this_property": ["HSE06 single point with band energies (57 atoms, 24 k-points, bands at 3 k-points): 36 s on 32 vCPUs (AMD EPYC).", "r²SCAN+rVV10 single point with independent-particle optics, 2 runs (57 atoms, 30 k-points): 31 s (1 k-point for the optics, 79 empty bands) and 11 min (135 empty bands) on 16 vCPUs (AMD EPYC).", "Together these used 3.4 vCPU-hours."]}}